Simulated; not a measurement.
{"formula": "Th3Sb4", "space_group": "I-43d", "property": "electric field gradients and quadrupole couplings", "method": {"name": "r²SCAN+rVV10", "program": "dft", "known_error": "In our tests on 74 crystals, 83 quadrupole couplings of various elements lay typically 10% from the measured ones, and within 25% four times in five, though small ones can be far off."}, "notes": ["The gradients are for atoms at rest. Vzz is the tensor's principal value of largest size. A coupling is the size of eQVzz/h, for the isotope's tabulated quadrupole moment Q (Stone, IAEA, INDC(NDS)-0833, 2021).", "Spin–orbit coupling is left out, which can move the gradients at and beside Th and Sb. In our tests it moved some heavy elements' by next to nothing, and Bi's in Bi₂Se₃ by over half.", "We haven't compared a gradient at Th with measurement, so the known error doesn't cover it.", "The remaining notes are on the crystal's structure and ground state.", "The ground state's two gaps alone don't show whether spin–orbit coupling has inverted the bands.", "With spin–orbit coupling a gap in r²SCAN+rVV10 is usually too narrow, unless the bands are inverted, so it needn't be nearer the real one than the gap without."], "caution": "The crystal's structure or ground state is in some doubt; see the notes after the results.", "values": {"sites": {"Th": {"Vzz_1e21_V_per_m2": 1.94, "asymmetry": 0.0, "isotope": "229Th", "quadrupole_coupling_size_MHz": 146, "highest_NQR_line_MHz": 43.7}, "Sb": {"Vzz_1e21_V_per_m2": -3.06, "asymmetry": 0.0, "Vzz_axis": "along ⟨111⟩", "isotope": "121Sb", "quadrupole_coupling_size_MHz": 40.2, "highest_NQR_line_MHz": 12.0}}}, "structure": {"cell": {"a": 9.423}, "sites": [["Th", "12a", 0.375, 0, 0.25], ["Sb", "16c", 0.0794, 0.0794, 0.0794]], "relaxed_in": "r²SCAN+rVV10", "starting_structure": "a measured one from the Crystallography Open Database"}, "ground_state": {"method": "r²SCAN+rVV10", "program": "dft", "energy_above_hull_meV_per_atom": 0, "magnetic_order": "none"}, "notes_on_the_results": {"notes": ["Among the atoms of Sb, Vzz lies along 4 different directions.", "By Löwdin's projections, Sb's p orbital along the axis of Vzz holds 1.24 electrons, and the two across it 1.22 each on average. These counts move charge from anions to cations, so they compare only between sites with like neighbours, and to about 0.03 electron. In our tests an imbalance of under 0.2 electron followed the gradient poorly.", "The remaining notes are on the crystal's structure and ground state.", "In r²SCAN+rVV10, a gap as narrow as this crystal's is often half the real one, or less."]}, "run_times": {"this_property": ["r²SCAN+rVV10 single point with electric field gradients (14 atoms, 5×5×5 k-mesh): 30 s on 4 vCPUs (AMD EPYC).", "r²SCAN+rVV10 single point (14 atoms, 5×5×5 k-mesh): 40 s on 4 vCPUs (AMD EPYC).", "Together these used 4.7 vCPU-minutes."]}}